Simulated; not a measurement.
{"formula": "Ta4MoS10", "space_group": "Cm", "property": "relaxed structure and formation energy", "method": {"name": "r²SCAN+rVV10", "program": "dft", "known_error": "On layered crystals in our tests, it missed measured formation enthalpies by 0.08 eV per atom and volumes by 1.9% on average. Its competing phases and elements may have used any of our builds. Put on one zero, their energies agreed within 0.13 meV per atom in nine of ten, but about one magnetic run in fifty ended in another state."}, "notes": ["A learned potential took the relaxation's first steps, and DFT finished it. No distortion of lower symmetry was looked for, except any that an order of spins or orbitals brings, so the crystal may be unstable against one.", "The values with spin–orbit coupling rest on a further run, with no atom moved and the spins started along c. All the others leave it out.", "The hull is built from a list of measured and predicted phases of these elements, in the same method. Most of those were relaxed by a learned potential and then loosely by DFT, which in a few left the potential's cell as it was.", "In our tests the cohesive energies of 22 transition metals missed by 0.4 eV per atom on average, and a compound carries its elements' errors in proportion.", "The states at the Fermi level are averaged over about 0.1 eV.", "A label such as Ta1 counts that element's sites, in the structure's order.", "The formation energy is relative to bcc Ta, bcc Mo and orthorhombic S₈.", "Our list of phases has no other structure of this formula, so none was compared.", "The relaxed crystal is itself among the listed phases, one from the Materials Project.", "The magnetic orders were compared without spin–orbit coupling, which is strong on Ta, and can change which is lowest.", "r²SCAN+rVV10 can give a metal moments that are too large, or that the real one lacks, and can choose the wrong order."], "caution": "Some of these results are doubtful; see the notes after them.", "values": {"formation_energy_eV_per_atom": -1.168, "energy_above_hull_meV_per_atom": 0, "cohesive_energy_eV_per_atom": 5.84, "band_gap_eV": 0.0, "states_at_fermi_level_per_eV_per_atom": 0.23, "unenhanced_sommerfeld_coefficient_mJ_per_K2_per_mol_of_atoms": 0.54, "density_g_per_cm3": 6.56, "volume_Å3_per_atom": 19.25, "magnetic_order": "ferromagnetic", "kind_of_order_is_decided_in_this_method": false, "net_moment_μB_per_formula_unit": 1.88, "formation_energy_with_spin_orbit_eV_per_atom": -1.163, "band_gap_with_spin_orbit_eV": 0.0, "states_at_fermi_level_with_spin_orbit_per_eV_per_atom": 0.27, "dimensions_of_bonding": 2, "is_polar": true, "nearest_neighbours_Å": {"Mo–S": 2.42, "Ta–S": 2.42}, "neighbours": {"Ta1 and Ta2": "6 S at 2.42 to 2.49 Å, 2 Mo at 3.21 to 3.22 Å and 4 Ta at 3.30 to 3.37 Å [TaS₆ trigonal prism]", "Ta3 and Ta4": "6 S at 2.45 to 2.47 Å and 6 Ta at 3.30 to 3.37 Å [TaS₆ trigonal prism]", "Mo": "6 S (1 at 2.42, 1 at 2.43 and 4 at 2.44 Å), 4 Ta (2 at 3.21 and 2 at 3.22 Å) and 2 Mo at 3.30 Å [MoS₆ trigonal prism]", "S1 and S2": "1 Ta at 2.42 Å and 2 Mo at 2.44 Å", "S3, S4, S5, S6, S9 and S10": "3 Ta at 2.45 to 2.49 Å", "S7 and S8": "1 Mo at 2.42 to 2.43 Å and 2 Ta at 2.44 to 2.45 Å"}, "lowest_mixture_of_other_formulas": [{"formula": "TaS2", "space_group": "P6_3/mmc", "share_of_atoms": 0.8, "formation_energy_eV_per_atom": -1.209, "structure_is_from": "the Materials Project"}, {"formula": "MoS2", "space_group": "P6_3/mmc", "share_of_atoms": 0.2, "formation_energy_eV_per_atom": -0.991, "structure_is_from": "the Materials Project"}], "energy_above_that_mixture_meV_per_atom": -2}, "structure": {"cell": {"a": 27.616, "b": 3.299, "c": 6.42, "beta": 99.01}, "sites": [["Ta", "2a", 0, 0, 0], ["Ta", "2a", 0.1933, 0, 0.3878], ["Ta", "2a", 0.3977, 0, 0.7957], ["Ta", "2a", 0.7961, 0, 0.5935], ["Mo", "2a", 0.5965, 0, 0.1933], ["S", "2a", 0.048, 0, 0.3491], ["S", "2a", 0.082, 0, 0.9111], ["S", "2a", 0.2448, 0, 0.743], ["S", "2a", 0.2786, 0, 0.3055], ["S", "2a", 0.4475, 0, 0.1471], ["S", "2a", 0.4813, 0, 0.7099], ["S", "2a", 0.6445, 0, 0.5436], ["S", "2a", 0.6786, 0, 0.1038], ["S", "2a", 0.8463, 0, 0.9469], ["S", "2a", 0.8802, 0, 0.5065]], "relaxed_in": "r²SCAN+rVV10", "before_relaxation": {"source": "a calculated one from the Materials Project", "space_group": "Cm", "cell": {"a": 27.91, "b": 3.313, "c": 6.64, "beta": 100.28}, "sites": [["Ta", "2a", 0, 0, 0], ["Ta", "2a", 0.1913, 0, 0.3834], ["Ta", "2a", 0.3938, 0, 0.7876], ["Ta", "2a", 0.7942, 0, 0.5892], ["Mo", "2a", 0.5937, 0, 0.1879], ["S", "2a", 0.0466, 0, 0.3406], ["S", "2a", 0.0799, 0, 0.9131], ["S", "2a", 0.2434, 0, 0.7303], ["S", "2a", 0.2759, 0, 0.3094], ["S", "2a", 0.4458, 0, 0.13], ["S", "2a", 0.4778, 0, 0.7165], ["S", "2a", 0.6428, 0, 0.53], ["S", "2a", 0.6755, 0, 0.1078], ["S", "2a", 0.845, 0, 0.9361], ["S", "2a", 0.8778, 0, 0.5096]]}}, "notes_on_the_results": {"notes": ["Through their 6 S, Ta1 and Ta2 each share edges with 4 Ta and 2 Mo. Through their 6 S, Ta3 and Ta4 each share edges with 6 Ta. Through its 6 S, Mo shares edges with 4 Ta and 2 Mo.", "The strongest bonds, judged by their lengths, form layers, and the shortest contact between those is S–S at 3.54 Å.", "The magnetic order is undecided, since the lowest states are too close to rank with confidence."]}, "run_times": {"relaxation_and_ground_state": ["The learned potential PET-MAD, first guess at the structure, which DFT may not use (15 atoms): 15 s on 4 vCPUs (Intel Xeon).", "r²SCAN+rVV10 single point, 10 runs: from 21 s (15 atoms, 192 k-points, light settings) to 6.0 min (30 atoms, 96 k-points, spin-polarised, light settings) on 4 vCPUs, summing to 24 min.", "r²SCAN+rVV10 single point, 9 runs (spin-polarised, light settings): from 27 s (15 atoms, 270 k-points) to 4.2 min (30 atoms, 120 k-points) on 16 vCPUs, summing to 14 min.", "r²SCAN+rVV10 single point (30 atoms, 135 k-points, spin-polarised, light settings): 6 s on one H100 GPU.", "r²SCAN+rVV10 relaxation, 3 runs: from 33 s (15 atoms, 144 k-points, spin-polarised, 7 steps) to 2.1 min (30 atoms, 180 k-points, spin-polarised, 4 steps) on 16 vCPUs, summing to 3.2 min.", "r²SCAN+rVV10 relaxation, 3 runs (15 atoms): from 4 s (360 k-points, 5 steps) to 6 s (360 k-points, spin-polarised, 4 steps) on one H100 GPU, summing to 15 s.", "r²SCAN+rVV10 single point, 4 runs (spin-polarised, light settings): from 72 s (15 atoms, 192 k-points) to 4.9 min (30 atoms, 96 k-points) on 16 vCPUs, summing to 15 min.", "r²SCAN+rVV10 single point (15 atoms, 192 k-points, spin-polarised, light settings): 9.1 min on 4 vCPUs (Intel Xeon 6975P-C).", "r²SCAN+rVV10 single point with band energies, 3 runs (15 atoms, 360 k-points, spin-polarised): from 42 s (bands at 65 k-points) to 65 s (bands at 214 k-points) on 16 vCPUs, summing to 2.6 min.", "r²SCAN+rVV10 single point with density of states (15 atoms, 75 k-points, 600-point k-mesh for the density of states, spin-polarised): 30 s on 16 vCPUs (AMD EPYC).", "r²SCAN+rVV10+SOC single point with density of states (15 atoms, 75 k-points, 600-point k-mesh for the density of states): 28 min on 16 vCPUs (Intel Xeon).", "Together these used 19 vCPU-hours and 21 s of an H100."]}}